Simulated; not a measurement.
{"formula": "Mn2VSe3", "space_group": "P2_1/m", "property": "magnetic ground state among collinear orders", "method": {"name": "r²SCAN+rVV10", "program": "dft", "known_error": "On metals of V to Ni other than oxides and halides in our tests, it told rightly whether a magnet has a net moment or is an antiferromagnet in 82 of 96, made strong magnets' net moments 14% too large on average, and gave moments to 13 of 22 that have no magnetic order. Its competing phases and elements may have used any of our builds. Put on one zero, their energies agreed within 0.13 meV per atom in nine of ten, but about one magnetic run in fifty ended in another state."}, "notes": ["The moments are spins alone, and a site's is that within a sphere whose radius is about 0.4 of its atom's shortest bond.", "A label such as Mn1 counts that element's sites, in the structure's order.", "Plain r²SCAN's moments in the antiferromagnetic metals that we tested were about right where the measured ones are large, but 1 to 2 μB too high where those are about 2 μB or less. Plain r²SCAN also gives moments, small or large, to many metals that have no magnetic order.", "Without a U, r²SCAN+rVV10 can turn an insulating sulfide or selenide with moments into a metal, as r²SCAN did GaV₄S₈ in our tests, though most such metals had no gap in HSE06 either.", "r²SCAN's large moments on Mn made several metals' volumes over 5% too large in our tests."], "caution": "Some of these results are doubtful; see the notes after them.", "values": {"magnetic_order": "antiferromagnetic", "kind_of_order_is_decided_in_this_method": true, "net_moment_μB_per_formula_unit": 0.0, "site_moments_μB": {"Mn1": [3.92, -3.92], "Mn2": [3.97, -3.97], "V": [1.99, -1.99], "Se2": [0.07, -0.07], "Se3": [0.05, -0.05]}, "list_of_orders": [{"order": "the ground state's order (spins opposed in all of the Mn1–V pairs at 2.85 Å, all at 2.88 Å, all of the Mn2–Mn2 pairs at 2.88 Å, all of the Mn1–V pairs at 4.77 Å and none of the Mn1–Mn2 pairs at 5.26 Å)", "energy_meV_per_magnetic_atom": -380}, {"order": "spins opposed in all of the Mn1–V pairs at 2.85 Å, all at 2.88 Å, all of the Mn2–Mn2 pairs at 2.88 Å, all of the Mn1–V pairs at 4.77 Å and all of the Mn1–Mn2 pairs at 5.26 Å", "energy_meV_per_magnetic_atom": -379}, {"order": "spins opposed in all of the Mn1–V pairs at 2.85 Å, none at 2.88 Å, all of the Mn2–Mn2 pairs at 2.88 Å, none of the Mn1–V pairs at 4.77 Å and none of the Mn1–Mn2 pairs at 5.26 Å", "energy_meV_per_magnetic_atom": -328}, {"order": "Mn opposed to V (spins opposed in all of the Mn1–V pairs at 2.85 Å, all at 2.88 Å, none of the Mn2–Mn2 pairs at 2.88 Å, all of the Mn1–V pairs at 4.77 Å and none of the Mn1–Mn2 pairs at 5.26 Å)", "energy_meV_per_magnetic_atom": -312}, {"order": "parallel spins (1.3 μB on V)", "energy_meV_per_magnetic_atom": 0}]}, "structure": {"cell": {"a": 6.936, "b": 3.806, "c": 9.792, "beta": 97.55}, "sites": [["Mn", "2e", 0.0941, 0.25, 0.4139], ["Mn", "2e", 0.6259, 0.25, 0.0778], ["V", "2e", 0.1806, 0.25, 0.7092], ["Se", "2e", 0.5386, 0.25, 0.8206], ["Se", "2e", 0.7234, 0.25, 0.4637], ["Se", "2e", 0.9781, 0.25, 0.1637]], "relaxed_in": "r²SCAN+rVV10", "starting_structure": "a calculated one from the Alexandria database"}, "ground_state": {"method": "r²SCAN+rVV10", "program": "dft", "energy_above_hull_meV_per_atom": 184}, "notes_on_the_results": {"notes": ["By their coarse meshes of k-points, the list's energies can be several meV off.", "The crystal's relaxation moved far from the starting structure.", "Spins are opposed in all of the Mn1–V pairs at 2.85 Å and in all at 2.88 Å.", "This is the lowest state found from 59 collinear starts. The list's distances and energies, per Mn or V atom, are from rougher runs with fewer k-points, on one structure close to the final one. With the two compared states relaxed and with the full k-points, this state lies 55 meV per Mn or V atom below the state that parallel spins led to. Some spins of a parallel start turned over by themselves, so there is no relaxed parallel state to compare with. The list leaves out further states, from −317 up."]}}